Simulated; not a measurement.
{"film": "amorphous Ga₂O₃", "guest": "Na", "charge": "+1", "method": "Plane-wave PAW DFT in our DFT code, at Γ, in fixed periodic cells with one added atom of the guest. Many starts were proposed by a learned potential, and r²SCAN found every structure here, with a cutoff of 330 eV, coarse grids and a held total spin. Energies are single points at those structures, with a free spin and the program's search for lower electronic states, in r²SCAN, r²SCAN+rVV10 and PBEsol at 570 eV, and in HSE06 and DD-PBE0 at 510 eV. (The cutoffs are smooth, and the program's warnings quote their upper ends, 10% higher.) Another method may prefer another site, spin or path than r²SCAN's. DD-PBE0 is PBE0 with 1/ε∞ of exact exchange, here 0.29. A full shell with a wide gap was tested for a magnetic state only in r²SCAN. There is no spin–orbit coupling, and no thermal or zero-point term. A cell's highest filled and lowest empty Kohn–Sham levels are given where they lie at the guest, shifted for its images, which can put them outside the gap.", "cells": "The film is modelled by 6 periodic cells, with no surface, which were chosen from 8 for a low energy and a wide gap. First the learned potential PET-MAD-S 1.6 quenched them from the melt at a median rate of about 50 K/ps, with springs to keep hot anions from pairing. r²SCAN, in an earlier build of our DFT code, then aged each by keeping whichever of over 100 local disturbances lowered it, and r²SCAN+rVV10 relaxed it to zero stress. This record uses 2 of them.", "check_against_measurements": "This film and charge haven't been checked. In the method's main check, which it missed, singly charged ions' barriers in SiO₂ and As₂Se₃ were about a quarter too low. Six looser comparisons were from 56% too low to 31% too high, and four disputed or doubtful measurements were missed by factors of 2 to 9.", "known_errors": "Cells' barriers scatter by a median 21% of their mean. A missed chain leaves a barrier too high, and a missed site too low. Searched twice as hard from another seed, 11 barriers under 2.8 eV moved by a mean of 7% (37% at worst). Higher ones are usually too high: 11 moved by a mean of 12% (39% at worst), mostly downwards. The RPA, at r²SCAN's structures, differed from 113 full shells' barriers by a mean of 4%, and VASP's r²SCAN from 14 barriers by 1%. In cells four times as large, 9 barriers at charge +1 moved by a mean of 1.4%, and 3 other saddles weren't found again. Real films have rarer and deeper traps, and other defects, than a few small cells do.", "film_alone": {"atoms_in_a_cell": {"Ga": 42, "O": 63}, "density_g_per_cm3": 5.33, "r²SCAN_permittivity_at_Γ_as_a_median_of_three_cells": {"static": 11.27, "optical": 3.47}, "gap_at_Γ_eV": {"r²SCAN": 2.6, "r²SCAN+rVV10": 2.55, "PBEsol": 1.95, "HSE06": 3.78, "DD-PBE0": 4.93}}, "definitions": "A cell's barrier is the highest top on the lowest chain of hops found that takes the guest from its lowest site to a site at least 10 Å away, and counts from the lowest site. The search, in r²SCAN, pulled the guest from the low sites in many directions, ran elastic bands between some of them, converged the saddles that mattered, and relaxed to both sides of each. The other methods were run only at the first site and r²SCAN's one or two highest tops, so they can miss their own highest. It's that atom's own barrier, with no field and no other defect. The charge is the whole cell's, and the barrier has no correction for its images. The film's strain energy is that of its atoms as they stand, with the guest taken away, over the untouched film. Its lasting change compares the last site with the first, each emptied and relaxed. Two of the film's atoms count as bonded up to 0.33 Å over their covalent radii's sum, unless both are Si, Ge, B or P and they share two or more N, O or C neighbours. A bond is listed as broken or made only if their distance also changes by over 0.5 Å, and a metal's contacts with metals, Si or Ge aren't listed.", "this_charge's_mean_energy_over_the_stablest_at_mid-gap_eV": {"r²SCAN": 0.0, "HSE06": 0.0}, "mean_barrier_eV": {"r²SCAN": 2.39, "r²SCAN+rVV10": 2.39, "PBEsol": 2.23, "HSE06": 2.42, "DD-PBE0": 2.43}, "methods_spread_percent_of_r²SCAN's": 8, "methods_agree_on_the_cells'_order": true, "rates": {"about": "log₁₀ of the rate a second of such a move, from each method's mean barrier, with an assumed prefactor of 10¹³ a second, no field, and the film and the charge unchanged. An error of 0.2 eV is 1.5 powers of ten at 400 °C.", "100 °C": {"r²SCAN": -19.3, "r²SCAN+rVV10": -19.3, "PBEsol": -17.1, "HSE06": -19.7, "DD-PBE0": -19.8, "r²SCAN's_slowest_and_fastest_cells": [-25.4, -13.1]}, "400 °C": {"r²SCAN": -4.9, "r²SCAN+rVV10": -4.9, "PBEsol": -3.7, "HSE06": -5.1, "DD-PBE0": -5.2, "r²SCAN's_slowest_and_fastest_cells": [-8.3, -1.5]}}, "by_cell": {"cell 1": {"search": "5 paths that a learned potential proposed, 974 pulls and 31 bands met 154 sites and 59 converged saddles, in 25,629 force calls, of which the last 9,788 gained little or nothing.", "barrier_eV": {"r²SCAN": 2.84, "r²SCAN+rVV10": 2.86, "PBEsol": 2.76, "HSE06": 2.82, "DD-PBE0": 2.81, "RPA on r²SCAN's orbitals, at Γ only, with a screening cutoff of 400 eV": 2.94}, "r²SCAN": {"lowest_site": {"film's_bonds_changed": {"broken": {"Ga–O": 2}, "made": {"Ga–O": 2}}, "neighbours_Å": "O 2.18, O 2.30, O 2.33, O 2.33", "guest's_Bader_charge_e": 0.88, "cell's_moment_μB": 0, "highest_filled_level": {"over_the_film's_valence_edge_eV": -0.12, "share_on_the_guest": 0.0}, "film's_strain_energy_eV": 0.59, "atoms_within_3.6_Å_of_the_guest_xyz": "O 0.08 0.01 -2.18; O 0.13 -1.78 1.45; O 2.17 0.39 0.75; O -0.35 1.25 1.94; Ga 1.99 -1.13 1.84; Ga 1.58 1.69 1.89; O -0.72 -2.81 -0.91; O -3.10 0.86 0.38; O 0.63 2.77 -1.60; Ga -2.17 1.50 1.94; Ga -1.50 -0.68 -2.85; Ga 1.72 -0.56 -2.94; Ga -1.71 -2.17 2.09; Ga -0.35 0.09 3.49; O -2.16 -0.41 2.80; O -2.92 -1.95 0.60; Ga -0.20 1.84 -3.05"}, "highest_top": {"distance_from_the_lowest_site_Å": 5.6, "film's_bonds_changed_since_then": {"broken": {"Ga–O": 4}, "made": {"Ga–O": 5}}, "neighbours_Å": "O 2.07, O 2.22, O 2.33, O 2.38, Ga 2.44, O 2.58", "guest's_Bader_charge_e": 0.86, "cell's_moment_μB": 0, "film's_strain_energy_eV": 1.91, "atoms_within_3.6_Å_of_the_guest_xyz": "O 1.05 -0.72 1.63; O -0.91 1.66 -1.16; O 2.07 0.95 -0.50; O -2.26 -0.20 0.73; Ga -2.14 0.24 -1.14; O 0.26 -0.15 -2.56; Ga 2.47 -0.72 0.34; Ga 0.92 1.74 -1.93; O -1.92 -1.49 -1.60; Ga 0.04 -2.19 2.10; O -1.33 -2.58 0.93; O -0.68 1.41 2.68; Ga -2.24 1.28 1.76; O 2.41 -1.68 -1.38; Ga 0.85 0.22 3.41; Ga -1.34 -3.23 -0.87"}, "hops": [{"top_eV": 2.84, "neighbours_at_the_top_Å": "O 2.07, O 2.22, O 2.33, O 2.38, Ga 2.44, O 2.58", "next_site_eV": 0.79, "neighbours_there_Å": "O 2.23, O 2.26, O 2.29, O 2.29, O 2.37, O 2.39, O 2.64, O 2.81", "guest_moves_Å": 7.6, "film's_largest_move_Å": 1.2, "lesser_sites_passed": 2}, {"top_eV": 1.61, "neighbours_at_the_top_Å": "O 2.25, O 2.27, O 2.32, O 2.36, O 2.37, O 2.42, O 2.66", "next_site_eV": 0.94, "neighbours_there_Å": "O 2.06, O 2.19, O 2.22, O 2.24, O 2.31", "guest_moves_Å": 2.2, "film's_largest_move_Å": 3.0, "lesser_sites_passed": 4}, {"top_eV": 2.4, "neighbours_at_the_top_Å": "O 2.11, O 2.16, O 2.17, O 2.30, Ga 2.54", "next_site_eV": 1.88, "neighbours_there_Å": "O 2.21, O 2.23, O 2.27, O 2.39, O 2.48, O 2.49, Ga 2.64, Ga 2.71, O 2.78", "guest_moves_Å": 4.1, "film's_largest_move_Å": 2.0, "lesser_sites_passed": 4}, {"top_eV": 2.43, "top_is": "the highest point of a pull or a band, as no saddle converged", "neighbours_at_the_top_Å": "O 2.06, O 2.17, O 2.29, O 2.44, Ga 2.65, O 2.70, O 2.91", "next_site_eV": 1.85, "neighbours_there_Å": "O 2.18, O 2.23, O 2.27, O 2.39, O 2.53, O 2.67, Ga 2.77, O 2.83", "guest_moves_Å": 0.3, "film's_largest_move_Å": 0.6}, {"top_eV": 2.37, "neighbours_at_the_top_Å": "O 2.07, O 2.14, O 2.43, O 2.58, O 2.59, Ga 2.60, O 2.63", "next_site_eV": 1.79, "neighbours_there_Å": "O 2.12, O 2.15, O 2.27, O 2.36", "guest_moves_Å": 3.0, "film's_largest_move_Å": 0.2}, {"top_eV": 2.77, "neighbours_at_the_top_Å": "O 2.02, O 2.14, O 2.34, O 2.43, Ga 2.53, O 2.65, O 2.88", "next_site_eV": 0.65, "neighbours_there_Å": "O 2.20, O 2.36, O 2.48, O 2.65, O 2.90, Ga 2.99", "guest_moves_Å": 3.6, "film's_largest_move_Å": 1.1}], "film's_bonds_changed_at_the_end": {"broken": {"Ga–O": 14}, "made": {"Ga–O": 11}}, "lasting_change_in_the_film_eV": -0.14}}, "cell 2": {"search": "450 pulls and 22 bands met 88 sites and 28 converged saddles, in 11,033 force calls, of which the last 3,863 gained little or nothing.", "barrier_eV": {"r²SCAN": 1.93, "r²SCAN+rVV10": 1.91, "PBEsol": 1.7, "HSE06": 2.02, "DD-PBE0": 2.06}, "r²SCAN": {"lowest_site": {"film's_bonds_changed": "none", "neighbours_Å": "O 2.23, O 2.42, O 2.55, O 2.58, O 2.58, O 2.81", "guest's_Bader_charge_e": 0.89, "cell's_moment_μB": 0, "film's_strain_energy_eV": 0.47, "atoms_within_3.6_Å_of_the_guest_xyz": "O 2.13 0.66 -0.09; O -1.47 1.54 1.15; O 0.68 -1.48 1.96; O 0.16 -2.54 -0.42; O -1.97 -1.31 1.03; O -0.35 0.47 -2.75; Ga -1.72 -2.39 -0.43; O -0.09 2.98 -1.19; Ga -2.91 0.28 1.43; Ga -0.51 1.65 2.82; Ga 3.15 -0.59 0.84; Ga -1.09 3.17 0.30; O 0.83 2.90 1.53; Ga -1.12 -1.74 2.70; Ga 2.36 2.38 0.62; O 1.98 -1.35 -2.46; O -2.67 -1.51 -1.68; Ga 1.21 -3.10 1.16; O 0.94 0.69 3.39; Ga -0.88 2.29 -2.63"}, "highest_top": {"distance_from_the_lowest_site_Å": 7.0, "film's_bonds_changed_since_then": {"broken": {"Ga–O": 1}, "made": {"Ga–O": 3}}, "neighbours_Å": "O 2.10, O 2.12, O 2.16, O 2.67", "guest's_Bader_charge_e": 0.87, "cell's_moment_μB": 0, "film's_strain_energy_eV": 1.62, "atoms_within_3.6_Å_of_the_guest_xyz": "O -1.34 -1.61 -0.09; O 1.37 1.40 -0.79; O -0.42 0.00 2.12; O 2.41 -1.09 0.30; Ga 2.59 0.71 0.42; Ga -2.15 -0.72 1.56; Ga -0.50 -2.31 -1.62; Ga 0.90 1.23 -2.59; O -0.12 2.84 1.15; O -0.95 0.90 -2.80; O 2.06 1.13 2.10; Ga 0.34 1.76 2.63; O 1.05 -0.58 -3.07; Ga 0.88 3.23 -0.38; O 1.13 -2.93 -1.23"}, "hops": [{"top_eV": 1.05, "neighbours_at_the_top_Å": "O 2.01, O 2.08, O 2.20, O 2.69, O 2.82", "next_site_eV": 0.81, "neighbours_there_Å": "O 2.18, O 2.25, O 2.37, O 2.39, O 2.39, O 2.86", "guest_moves_Å": 5.4, "film's_largest_move_Å": 0.9, "lesser_sites_passed": 2}, {"top_eV": 1.93, "neighbours_at_the_top_Å": "O 2.10, O 2.12, O 2.16, O 2.67", "next_site_eV": 0.55, "neighbours_there_Å": "O 2.17, O 2.33, O 2.41, O 2.44, O 2.45, O 2.49, Ga 2.65", "guest_moves_Å": 4.7, "film's_largest_move_Å": 0.8, "lesser_sites_passed": 2}, {"top_eV": 1.29, "neighbours_at_the_top_Å": "O 2.19, O 2.25, O 2.27, O 2.37, O 2.37, O 2.70, O 2.91", "next_site_eV": 0.67, "neighbours_there_Å": "O 2.20, O 2.25, O 2.40, O 2.48, O 2.49, O 2.52, Ga 2.76, O 2.91", "guest_moves_Å": 0.5, "film's_largest_move_Å": 1.4, "lesser_sites_passed": 5}, {"top_eV": 1.22, "top_is": "a site with next to no barrier beside it", "neighbours_at_the_top_Å": "O 2.09, O 2.19, O 2.36, O 2.40, O 2.49", "next_site_eV": 1.22, "neighbours_there_Å": "O 2.09, O 2.19, O 2.36, O 2.40, O 2.49", "guest_moves_Å": 1.5, "film's_largest_move_Å": 0.5}], "film's_bonds_changed_at_the_end": {"broken": {"Ga–O": 6}, "made": {"Ga–O": 6}}, "lasting_change_in_the_film_eV": 0.34}}}, "run_times": ["further relaxations at one charge, in r²SCAN at the searches' cutoff, in our DFT code, 2 runs (106 atoms): 828 to 946 s each on 8 vCPUs (AMD EPYC).", "a stretch of the search for hops, in r²SCAN at the searches' cutoff, in our DFT code, 7 runs (106 atoms): 3,729 to 7,486 s each on 8 vCPUs (AMD EPYC).", "searches for saddles and their ends with a learned potential, and not DFT, 2 runs (106 atoms): 405 to 440 s each on one shared H100.", "saddles from proposed paths, in r²SCAN at the searches' cutoff, in our DFT code (106 atoms): 876 s on 8 vCPUs (AMD EPYC).", "a stretch of the search for hops, in r²SCAN at the searches' cutoff, in our DFT code (106 atoms): 1,690 s on one H100.", "bands that could complete a lower chain, in r²SCAN at the searches' cutoff, in our DFT code, 2 runs (106 atoms): 32 to 33 s each on one H100.", "single points in r²SCAN, with the search for lower states, in our DFT code, 8 runs (105 to 106 atoms): 68 to 673 s each on 8 vCPUs (AMD EPYC, AMD EPYC 9755, Intel Xeon).", "single points in r²SCAN, then r²SCAN+rVV10, then PBEsol, with the search for lower states, in our DFT code, 5 runs (106 atoms): 81 to 187 s each on 8 vCPUs (AMD EPYC, Intel Xeon).", "single points in HSE06, then DD-PBE0, with the search for lower states, in our DFT code, 3 runs (106 atoms): 13 to 17 s each on one H200.", "single points in HSE06, then DD-PBE0, with the search for lower states, in our DFT code, 2 runs (106 atoms): 14 to 20 s each on one H100.", "relaxations of the film with the guest taken out, in r²SCAN at the searches' cutoff, in our DFT code, 2 runs (105 atoms): 219 to 338 s each on 4 vCPUs (AMD EPYC, Intel Xeon).", "single point with r²SCAN, then the RPA, in our DFT code (106 atoms): 29 s on one H200.", "single point with r²SCAN, then the RPA, in our DFT code, 2 runs (106 atoms): 33 to 37 s each on one H100."]}